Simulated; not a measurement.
{"formula": "C14H11N3O2", "space_group": "P-1", "property": "refractive index and optical absorption", "method": {"name": "r²SCAN+rVV10 by independent particles, moved to HSE06's gap, without excitons, local fields, phonons or spin–orbit coupling", "program": "dft", "known_error": "In our tests on three crystals of molecules or rare-gas atoms the refractive index was 6 to 9% too high, partly because their relaxed cells are denser than the measured ones."}, "notes": ["Local fields, which are strong in a molecule or a molecular ion, would lower the index most along its bonds, and can halve the birefringence, though they hardly changed a carbonate's.", "The onsets rest on HSE06's gap, which is too narrow in such crystals, and leave out excitons, which lower a real edge and so take back much of that error, or reverse it. In our two tests, that gap lay 0.3 and 0.4 eV above the measured edge of absorption.", "Coordinates of k are in the reciprocal axes of the conventional cell.", "The remaining notes are on the crystal's structure and ground state.", "In a crystal of molecules, the gap in r²SCAN+rVV10 was typically 35 to 45% narrower than by G₀W₀ in our tests."], "structure": {"cell": {"a": 7.716, "b": 8.264, "c": 9.827, "alpha": 84.89, "beta": 82.41, "gamma": 71.36}, "sites": [["C", "2i", 0.0231, 0.3999, 0.1739], ["C", "2i", 0.0515, 0.2881, 0.0694], ["C", "2i", 0.0904, 0.7687, 0.9576], ["C", "2i", 0.0998, 0.7669, 0.3945], ["C", "2i", 0.1177, 0.9195, 0.3322], ["C", "2i", 0.1472, 0.5427, 0.7489], ["C", "2i", 0.2514, 0.6201, 0.3774], ["C", "2i", 0.2609, 0.708, 0.8817], ["C", "2i", 0.282, 0.9263, 0.255], ["C", "2i", 0.2928, 0.5945, 0.777], ["C", "2i", 0.4148, 0.6295, 0.2984], ["C", "2i", 0.4341, 0.781, 0.2365], ["C", "2i", 0.4399, 0.3646, 0.3805], ["C", "2i", 0.4755, 0.82, 0.5875], ["H", "2i", 0.0262, 0.2402, 0.5451], ["H", "2i", 0.0031, 0.0365, 0.3434], ["H", "2i", 0.0734, 0.8552, 0.0385], ["H", "2i", 0.135, 0.4417, 0.1966], ["H", "2i", 0.1849, 0.2443, 0.0102], ["H", "2i", 0.1681, 0.4618, 0.6631], ["H", "2i", 0.291, 0.047, 0.2073], ["H", "2i", 0.3392, 0.8468, 0.5539], ["H", "2i", 0.4626, 0.8982, 0.6746], ["H", "2i", 0.4353, 0.142, 0.4953], ["H", "2i", 0.4403, 0.2125, 0.8243], ["O", "2i", 0.3679, 0.9206, 0.9357], ["O", "2i", 0.4396, 0.336, 0.0777], ["N", "2i", 0.2726, 0.4539, 0.4275], ["N", "2i", 0.4073, 0.7683, 0.9152], ["N", "2i", 0.4662, 0.5365, 0.6985]], "relaxed_in": "r²SCAN+rVV10", "starting_structure": "a measured one from the Crystallography Open Database"}, "values": {"refractive_index_at_long_wavelengths": 1.81, "electronic_permittivity": 3.28, "refractive_index_at_589_nm": 1.87, "refractive_index_at_589_nm_by_polarisation": {"at 14° from c": 1.66, "at 28° from b": 1.92, "at 50° from a": 2.03}, "birefringence_at_long_wavelengths": 0.335, "birefringence_at_589_nm": 0.374, "abbe_number": 16, "onset_of_direct_absorption_at_1_per_μm_eV": 3.03, "onset_above_band_gap_eV": 0.09, "onset_of_direct_absorption_at_10_per_μm_eV": 3.99, "direct_absorption_at_589_nm_per_μm": 0, "efficiency_of_an_ideal_solar_cell_0.5_μm_thick_by_direct_absorption_percent": 3.2}, "ground_state": {"method": "r²SCAN+rVV10", "program": "dft", "energy_above_hull_meV_per_atom": 316, "magnetic_order": "none"}, "notes_on_the_results": {"notes": ["Every transition is moved up by 0.84 eV, which makes the least direct gap 2.96 eV, as in HSE06. That is also its band gap, to within 0.02 eV.", "The transition across r²SCAN+rVV10's least direct gap, at the zone-boundary point k = (0.5, 0.5, 0), is forbidden or nearly so: its Kane energy 2|p|²/m is under 0.01 eV. The first transition at that point whose mean Kane energy is 1 eV or more lies 2.06 eV higher.", "Some polarisation reaches 1 per μm at 2.99 eV, and at 3.08 eV all of them do, a spread of 0.09 eV. The first polarisation lies at 49° from a and the last at 23° from b, 80° apart.", "Up to 10 eV, the mean ε₂, smoothed by 0.1 eV, has peaks of 0.39 at 3.2 eV, 1.6 at 4.2 eV, 4.6 at 5.1 eV and 6.1 at 6.2 eV.", "Sunlight (AM1.5G) offers 2.2 mA/cm² above the band gap of 2.94 eV, of which a film 500 nm thick on a mirror, with no reflection at its front, absorbs 1.3. With only the radiative loss of a perfect absorber with that gap, a film's efficiency would be 3.2%."]}, "run_times": {"this_property": ["HSE06 single point with band energies (60 atoms, 18 k-points, bands at 6 k-points): 28 s on 32 vCPUs (Intel Xeon).", "r²SCAN+rVV10 single point with independent-particle optics (60 atoms, 36 k-points, 238 bands, k·p interpolation between the k-points): 35 s on 16 vCPUs (AMD EPYC).", "r²SCAN+rVV10 single point with independent-particle optics (60 atoms, 36 k-points, 1 k-point for the optics, 78 empty bands): 35 s on 16 vCPUs (AMD EPYC).", "Together these used 34 vCPU-minutes."]}}